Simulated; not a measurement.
{"about": "The threshold displacement energy is the least kinetic energy that one atom of a crystal has to be given for a defect to be left behind. It decides which ions and electrons damage the crystal in plasma etching, ion implantation and electron microscopy, and it depends strongly on the direction of the kick.", "case": "Si, bonded to 4 C, in SiC (4H structure), kicked in one direction (about 3° off the line of one of its bonds, towards that neighbour, 3° from pointing at a bonded neighbour)", "series": ["Displacing Si, bonded to 4 C, in SiC (4H structure), as the kick's direction (indexed in hexagonal axes) changes", "Displacing an atom A, bonded to 4 X, in crystals AX of the 4H structure, with the kick's direction fixed (about 3° off the line of one of its bonds, towards that neighbour, 3° from pointing at a bonded neighbour), as the crystal changes"], "method": "Born–Oppenheimer molecular dynamics in r²SCAN, in VASP (plane waves to 400 eV, the PAW files Si_GW, C_GW_new, the Γ point alone, no spin, and Gaussian smearing of 0.1 eV), in a cell of 192 atoms at the lattice constants of r²SCAN. One atom of the relaxed crystal is given the kick, and our own velocity Verlet integrator moves the atoms on VASP's forces. Friction on the half of the atoms that lie farthest from the kick stands in for the rest of the crystal. A trajectory ends once every atom is back on a site of its own element, though not necessarily its first one, or once the damage has stopped changing. What is left is then relaxed, and counts as damage if an atom is still out of place and the cell lies over 0.5 eV above the perfect one. The kick is raised in strides of 20%, or more while no atom gets far, and the first stride that leaves damage is halved. Where an atom first went over 1.8 bonds and came back, at under two thirds of the threshold, the kicks 9.5% on either side are tried too. Of this element's two sites, the struck one is that with an atom of the other element 3.15 Å away along c.", "limits": "The nuclei are classical and start at rest, with no thermal or zero-point motion, which would blur the threshold. The electrons stay in their lowest state without spin, so excited states and doping play no part. The cell as a whole is neutral, though a vacancy and an interstitial in it can take opposite charges. Damage counts as lasting if it's still there at the end, however small the barrier to its healing, so much of it may not survive at room temperature. A stronger kick doesn't always leave more damage, and a narrow window of damage can be missed between the kicks that were tried, or below them.", "tests_of_the_method": "The cell's size, the friction and the rules for ending a trajectory were tested without DFT, on 180 thresholds in eight classical models of Si, diamond, SiC, GaN, CdTe, quartz and MgO, against longer runs in cells of about 4,000 atoms with no friction, and with the damage relaxed in both. Of the thresholds for any damage, 60% were the same and 86% within 20%, but 8% differed by over a factor of 1.5, and those for a vacancy and an interstitial did about as well. In the same models a search in steps of 9.5% found a lower window of damage in a tenth of the cases, a median 30% lower. The PAW files' errors at short range are from two free atoms' energy in r²SCAN, in VASP at 400 eV, less that with all electrons, in PySCF. Of 24 relaxed vacancy–interstitial pairs that were drawn at random (in Al2O3, AlN, GaAs, Ge, MgO, Si3N4, SiC, SiGe, SiO2), and run for 0.5 ps at about 250 K, 24 lasted. ", "lab_check": "In tetrahedral semiconductors this method passed its check against measurements. It sets r²SCAN's least threshold for a vacancy and an interstitial, over 10 to 16 directions, against one study's least threshold for each atom, as measured by irradiation with electrons: Si in Si, 10.4 against 12.9 eV (−19%, Loferski and Rappaport, Phys. Rev. 111, 432 (1958)); Ge in Ge, 9.52 against 14.5 eV (−34%, Loferski and Rappaport, Phys. Rev. 111, 432 (1958)); C in diamond, 31.1 against 35 eV (−11%, Phys. Rev. B 14, 3690 (1976)); C in SiC (3C), 18 against 21 eV (−14%, Limoge, C. R. Physique 9, 370 (2008)); As in GaAs, 10.4 against 10 eV (+4%, Barry et al., IEEE Trans. Nucl. Sci. 37, 1726 (1990)); P in InP, 10.4 against 8 eV (+30%, Massarani and Bourgoin, Phys. Rev. B 34, 2470 (1986)); Ga in GaN, 23.7 against 19 eV (+25%, IEEE Trans. Nucl. Sci. (2002)). The median error is 19%, against a pass mark of 25%. Of the 13 pairs whose measured values differ by a factor of 1.5 or more, 11 are in the right order, against a mark of 80%, and the error in their log ratios is 32% of those ratios' size, against a mark of 50%. Our rule for an empty site was changed after InP's first results had been seen. That is 7 of the 14 atoms that were planned, and the rest were left out for their cost and their little use in chips. Indium in InP wasn't among them, as its two measurements disagree (3 to 4 eV, and 6.7), but our 10.4 eV is at least 55% over both, and with 6.7 the pairs' order would just miss its mark. Our damage may be among any element and has to last only a picosecond or less, whereas a measurement is put down to one element, and sees only defects that last far longer.", "crystal_in_r²SCAN": {"name": "SiC (4H structure)", "axes_in_which_directions_are_indexed_Å": {"a": [3.077, 0.0, 0.0], "b": [-1.539, 2.665, 0.0], "c": [0.0, 0.0, 10.075]}, "volume_per_atom_Å³": 10.33, "masses_Da": {"Si": 28.08, "C": 12.01}, "shortest_distance_between_the_supercell's_images_Å": 13.7, "the_struck_atom's_bonds_Å": {"C": [1.88, 1.88, 1.88, 1.89]}, "the_struck_atom's_Bader_charge": 2.74, "mean_Bader_charges": {"Si": 2.74, "C": -2.74}}, "direction": {"name": "about 3° off the line of one of its bonds, towards that neighbour, 3° from pointing at a bonded neighbour", "unit_vector": [-0.051, -0.946, -0.32], "atoms_near_its_line": [{"element": "C", "ahead_Å": 1.88, "aside_Å": 0.1}, {"element": "Si", "ahead_Å": 2.44, "aside_Å": 1.87}, {"element": "Si", "ahead_Å": 2.49, "aside_Å": 1.82}, {"element": "Si", "ahead_Å": 2.6, "aside_Å": 1.65}, {"element": "C", "ahead_Å": 4.48, "aside_Å": 1.55}]}, "threshold_displacement_energy_in_r²SCAN": {"for_any_lasting_damage": {"eV": 21.6, "between_eV": [20.6, 22.6]}, "for_a_vacancy_and_an_interstitial": {"eV": 23.7, "between_eV": [22.6, 24.8]}, "about": "Each is the middle of the two kicks that it lies between. The second needs an empty site: one that is left over when as many sites as possible are each given an atom of their own, within 0.8 of their shortest bond, or 0.65 for an atom of another element that has a nearer site. The second is usually sought up to three times the first, or 153 eV. The first also counts switched bonds and swapped atoms, if they cost over 0.5 eV. Either counts damage among any of the crystal's elements, and not only the struck one."}, "kicks_tried_in_r²SCAN": [{"kick_eV": 11.9, "outcome": "no damage: the crystal healed", "farthest_move_of_the_struck_atom_Å": 0.79, "most_kinetic_energy_of_another_atom_eV": 5.4, "fs": 77, "steps": 43, "drift_in_energy_as_percent_of_the_kick": 0.5}, {"kick_eV": 14.3, "outcome": "no damage: the crystal healed", "farthest_move_of_the_struck_atom_Å": 0.86, "most_kinetic_energy_of_another_atom_eV": 6.9, "fs": 78, "steps": 48, "drift_in_energy_as_percent_of_the_kick": -0.1}, {"kick_eV": 17.2, "outcome": "no damage: the crystal healed", "farthest_move_of_the_struck_atom_Å": 0.94, "most_kinetic_energy_of_another_atom_eV": 8.7, "fs": 120, "steps": 73, "drift_in_energy_as_percent_of_the_kick": 0.4}, {"kick_eV": 20.6, "outcome": "no damage: the crystal healed", "farthest_move_of_the_struck_atom_Å": 1.03, "most_kinetic_energy_of_another_atom_eV": 10.9, "fs": 185, "steps": 93, "drift_in_energy_as_percent_of_the_kick": -0.4}, {"kick_eV": 22.6, "outcome": "damage with no empty site (atoms between sites or sharing one: 1 C)", "farthest_move_of_the_struck_atom_Å": 1.09, "most_kinetic_energy_of_another_atom_eV": 12.3, "stored_energy_eV": 6.51, "fs": 457, "steps": 183, "drift_in_energy_as_percent_of_the_kick": -0.5}, {"kick_eV": 24.8, "outcome": "damage (empty sites: 1 C; atoms between sites or sharing one: 2 C)", "farthest_move_of_the_struck_atom_Å": 1.15, "most_kinetic_energy_of_another_atom_eV": 13.8, "stored_energy_eV": 12.07, "fs": 251, "steps": 115, "drift_in_energy_as_percent_of_the_kick": -0.3}], "course_of_the_weakest_damaging_kick_in_r²SCAN": {"kick_eV": 22.6, "columns": ["fs", "the struck atom's distance from its site, Å", "its kinetic energy, eV", "the cell's potential energy, eV"], "rows": [[3.61, 0.44, 18.54, 3.83], [5.44, 0.63, 12.47, 8.35], [7.38, 0.78, 5.92, 9.83], [11.0, 0.94, 1.32, 8.29], [16.68, 1.05, 0.24, 12.95], [24.84, 1.09, 0.04, 17.07], [37.84, 0.98, 0.36, 17.95], [55.08, 0.6, 1.04, 17.5], [83.94, 0.14, 0.35, 16.76], [124.76, 0.29, 0.19, 15.46], [186.19, 0.22, 0.06, 14.65], [276.23, 0.24, 0.07, 12.81], [413.35, 0.2, 0.03, 9.77]], "highest_potential_energy": {"eV": 18.17, "as_percent_of_the_kick": 80, "fs": 47.5, "the_struck_atom's_distance_from_its_site_Å": 0.8}, "most_kinetic_energy_of_another_atom": {"element": "C", "eV": 12.3, "fs": 11.0}, "closest_approaches_Å": {"C–C": 1.25, "C–Si": 1.31, "Si–Si": 2.19}, "error_of_the_PAW_files_for_two_free_atoms_that_close_as_percent_of_the_kick": {"C–C": 0.1, "C–Si": 0.0}}, "what_it_leaves_in_r²SCAN": {"kick_eV": 22.6, "the_struck_atom_ends": "on its own site, 0.2 Å from its start", "empty_sites": [], "atoms_out_of_place": 1, "those_atoms": [{"atom": "another C (number 143)", "moved_Å": 1.99, "nearest_site": "C", "from_that_site_Å": 1.17, "neighbours_Å": [["Si", 1.74], ["C", 1.78], ["Si", 1.95], ["Si", 1.96]]}], "atoms_that_took_a_like_atom's_site": 1, "stored_energy_eV": 6.51, "stored_as_percent_of_the_kick": 29}, "what_the_weakest_kick_that_empties_a_site_leaves_in_r²SCAN": {"kick_eV": 24.8, "the_struck_atom_ends": "on its own site, 0.2 Å from its start", "empty_sites": [{"element": "C", "from_the_struck_atom's_site_Å": 1.88}], "atoms_out_of_place": 2, "those_atoms": [{"atom": "another C (number 7)", "moved_Å": 4.66, "nearest_site": "C", "from_that_site_Å": 0.91, "from_the_nearest_empty_site_or_its_periodic_image_Å": 4.66, "shares_that_site_with_number": 141, "neighbours_Å": [["C", 1.37], ["Si", 1.71], ["Si", 1.88]]}, {"atom": "another C (number 141)", "moved_Å": 0.52, "nearest_site": "C", "from_that_site_Å": 0.52, "from_the_nearest_empty_site_or_its_periodic_image_Å": 4.09, "shares_that_site_with_number": 7, "neighbours_Å": [["C", 1.37], ["Si", 1.84], ["Si", 1.86], ["Si", 1.88]]}], "atoms_that_took_a_like_atom's_site": 0, "stored_energy_eV": 12.07, "stored_as_percent_of_the_kick": 49}, "energies_by_method": {"about": "Single points in VASP, without spin, on the r²SCAN structures from the kick of 22.6 eV, each less the perfect cell's energy in the same method. They show how far the methods agree on the energies behind the threshold, and aren't thresholds themselves.", "potential_energy_of_its_highest_frame": {"r²SCAN": {"eV": 18.17}, "PBEsol": {"eV": 16.57, "percent_over_r²SCAN": -8.8}, "RPBE": {"eV": 17.0, "percent_over_r²SCAN": -6.4}, "HSE06": {"eV": 18.51, "percent_over_r²SCAN": 1.9}, "with_other_settings": {"r²SCAN on four k-points": {"eV": 18.2, "percent_over_r²SCAN": 0.2}, "r²SCAN at 900 eV, with the PAW files Si_GW, C_h_GW": {"eV": 18.2, "percent_over_r²SCAN": 0.2}}, "the_methods_agree_on_its_sign": true}, "energy_stored_in_the_relaxed_damage": {"r²SCAN": {"eV": 6.51}, "PBEsol": {"eV": 5.9, "percent_over_r²SCAN": -9.4}, "RPBE": {"eV": 6.06, "percent_over_r²SCAN": -7.0}, "HSE06": {"eV": 6.42, "percent_over_r²SCAN": -1.4}, "with_other_settings": {"r²SCAN on four k-points": {"eV": 6.52, "percent_over_r²SCAN": 0.2}, "r²SCAN at 900 eV, with the PAW files Si_GW, C_h_GW": {"eV": 6.55, "percent_over_r²SCAN": 0.5}}, "the_methods_agree_on_its_sign": true}, "spin": "In r²SCAN, a start from parallel moments on the atoms around the damage finds no lower state with spin."}, "projectiles_from_r²SCAN's_threshold_for_any_damage": {"about": "The least energy with which each could hand a free atom of this element 21.6 eV, in one head-on collision. These aren't a real ion's thresholds: it loses energy on its way in and pushes on several atoms at once, but in a compound can hand on more by way of another element's atom.", "ions_eV": {"H": 161.0, "He": 49.5, "B": 26.9, "F": 22.4, "Ar": 22.3, "As": 27.2, "Xe": 37.2}, "electron_keV": 226.0}, "structures": {"about": "Lengths are in Å, positions are Cartesian, and atoms are counted from 0.", "primitive_cell": {"symbols": ["Si", "Si", "Si", "Si", "C", "C", "C", "C"], "cell": [[3.0771, 0.0, 0.0], [-1.5386, 2.6649, 0.0], [0.0, 0.0, 10.075]], "positions": [[1.5386, 2.6649, 10.0748], [0.0, 0.0, 5.0373], [0.0, 1.7766, 2.519], [1.5386, 0.8883, 7.5565], [0.0, 0.0, 1.8881], [0.0, 0.0, 6.9256], [0.0, 1.7766, 4.4136], [1.5386, 0.8883, 9.4511]]}, "struck_atom_of_the_primitive_cell": 0, "supercell_in_primitive_vectors": [[-3, 0, 1], [3, 0, 1], [5, 4, 0]], "struck_atom_of_the_supercell": {"number": 0, "starts_at": [-4.616, 2.665, 20.15]}, "supercell_after_the_kick_of_22.6_eV": {"symbols": ["Si", "Si", "Si", "Si", "C", "C", "C", "C", "Si", "Si", "Si", "Si", "C", "C", "C", "C", "Si", "Si", "Si", "Si", "C", "C", "C", "C", "Si", "Si", "Si", "Si", "C", "C", "C", "C", "Si", "Si", "Si", "Si", "C", "C", "C", "C", "Si", "Si", "Si", "Si", "C", "C", "C", "C", "Si", "Si", "Si", "Si", "C", "C", "C", "C", "Si", "Si", "Si", "Si", "C", "C", "C", "C", "Si", "Si", "Si", "Si", "C", "C", "C", "C", "Si", "Si", "Si", "Si", "C", "C", "C", "C", "Si", "Si", "Si", "Si", "C", "C", "C", "C", "Si", "Si", "Si", "Si", "C", "C", "C", "C", "Si", "Si", "Si", "Si", "C", "C", "C", "C", "Si", "Si", "Si", "Si", "C", "C", "C", "C", "Si", "Si", "Si", "Si", "C", "C", "C", "C", "Si", "Si", "Si", "Si", "C", "C", "C", "C", "Si", "Si", "Si", "Si", "C", "C", "C", "C", "Si", "Si", "Si", "Si", "C", "C", "C", "C", "Si", "Si", "Si", "Si", "C", "C", "C", "C", "Si", "Si", "Si", "Si", "C", "C", "C", "C", "Si", "Si", "Si", "Si", "C", "C", "C", "C", "Si", "Si", "Si", "Si", "C", "C", "C", "C", "Si", "Si", "Si", "Si", "C", "C", "C", "C", "Si", "Si", "Si", "Si", "C", "C", "C", "C"], "cell": [[-9.2314, 0.0, 10.075], [9.2314, 0.0, 10.075], [9.2314, 10.6595, 0.0]], "positions": [[-4.45, 2.74, 20.29], [-6.15, -0.02, 15.09], [-6.15, 1.78, 12.6], [-4.55, 0.67, 17.61], [-6.16, 0.01, 11.96], [-6.16, -0.06, 16.97], [-6.15, 1.77, 14.5], [-3.35, -1.73, 19.37], [-1.49, 2.75, 20.15], [-3.05, -0.02, 15.05], [-3.07, 1.78, 12.59], [-1.54, 0.88, 17.62], [-3.07, 0.01, 11.96], [-3.01, -0.06, 16.9], [-3.07, 1.77, 14.48], [-1.53, 0.97, 19.52], [-3.06, 5.4, 20.16], [-4.6, 2.62, 15.15], [-4.62, 4.43, 12.61], [-3.06, 3.55, 17.65], [-4.61, 2.67, 11.97], [-4.58, 2.56, 17.09], [-4.61, 4.42, 14.52], [-3.0, 3.67, 19.54], [1.6, 2.64, 10.08], [0.0, 0.0, 5.04], [0.0, 1.8, 2.53], [1.57, 0.86, 7.55], [-0.01, 0.02, 1.88], [0.01, -0.01, 6.93], [0.01, 1.78, 4.43], [1.65, 0.85, 9.44], [1.55, 2.66, 20.15], [0.01, 0.0, 15.1], [0.01, 1.78, 12.59], [1.54, 0.89, 17.63], [0.02, 0.01, 11.95], [0.01, 0.0, 17.0], [0.01, 1.78, 14.48], [1.53, 0.89, 19.53], [-0.01, 5.33, 20.15], [-1.53, 2.66, 15.11], [-1.54, 4.45, 12.59], [0.0, 3.55, 17.63], [-1.53, 2.67, 11.96], [-1.53, 2.66, 17.0], [-1.54, 4.44, 14.48], [0.03, 3.58, 19.52], [-1.55, 8.01, 20.14], [-3.08, 5.33, 15.11], [-3.1, 7.12, 12.59], [-1.55, 6.22, 17.63], [-3.09, 5.33, 11.97], [-3.08, 5.32, 17.0], [-3.09, 7.11, 14.48], [-1.53, 6.25, 19.53], [4.63, 2.67, 20.15], [3.09, 0.0, 15.12], [3.09, 1.79, 12.6], [4.62, 0.89, 17.64], [3.11, 0.0, 11.94], [3.08, 0.0, 17.0], [3.09, 1.78, 14.5], [4.63, 0.89, 19.53], [3.06, 5.3, 20.16], [1.54, 2.67, 15.11], [1.53, 4.45, 12.59], [3.07, 3.55, 17.64], [1.55, 2.67, 11.97], [1.54, 2.66, 17.0], [1.53, 4.44, 14.48], [3.08, 3.54, 19.53], [1.47, 7.93, 20.15], [-0.01, 5.33, 15.1], [-0.03, 7.13, 12.57], [1.52, 6.2, 17.63], [-0.01, 5.35, 11.96], [-0.01, 5.32, 16.99], [-0.02, 7.11, 14.47], [1.51, 6.18, 19.53], [0.05, 10.65, 20.14], [-1.55, 8.0, 15.1], [-1.56, 9.82, 12.59], [-0.01, 8.87, 17.62], [-1.59, 8.04, 11.94], [-1.55, 7.99, 16.99], [-1.54, 9.78, 14.49], [-0.02, 8.88, 19.52], [7.72, 2.66, 20.15], [6.16, 0.01, 15.13], [6.16, 1.84, 12.69], [7.71, 0.88, 17.64], [6.15, 0.09, 12.02], [6.16, 0.0, 17.01], [6.17, 1.8, 14.55], [7.73, 0.88, 19.53], [6.14, 5.33, 20.15], [4.61, 2.69, 15.13], [4.61, 4.5, 12.64], [6.17, 3.55, 17.64], [4.62, 2.75, 12.08], [4.62, 2.67, 17.02], [4.61, 4.47, 14.53], [6.18, 3.55, 19.53], [4.52, 7.92, 20.12], [3.06, 5.34, 15.12], [3.05, 7.12, 12.58], [4.6, 6.2, 17.62], [3.07, 5.35, 11.97], [3.06, 5.32, 17.0], [3.05, 7.11, 14.47], [4.59, 6.16, 19.52], [3.15, 10.46, 20.13], [1.51, 7.99, 15.09], [1.53, 9.79, 12.58], [3.04, 8.82, 17.61], [1.51, 8.01, 11.95], [1.5, 7.96, 16.98], [1.53, 9.77, 14.47], [2.96, 8.73, 19.5], [9.22, 5.36, 20.15], [7.71, 2.68, 15.14], [7.69, 4.47, 12.61], [9.25, 3.54, 17.65], [7.69, 2.7, 11.98], [7.71, 2.66, 17.02], [7.69, 4.45, 14.5], [9.26, 3.55, 19.54], [7.58, 8.12, 20.13], [6.15, 5.34, 15.13], [6.15, 7.13, 12.59], [7.69, 6.22, 17.63], [6.15, 5.36, 11.98], [6.16, 5.33, 17.01], [6.15, 7.11, 14.48], [7.65, 6.28, 19.53], [6.05, 11.33, 20.33], [4.59, 7.99, 15.08], [4.61, 9.78, 12.58], [6.12, 8.83, 17.54], [4.6, 8.01, 11.96], [4.58, 7.96, 16.95], [4.62, 9.77, 14.47], [4.93, 10.44, 19.34], [12.33, 5.32, 20.16], [10.78, 2.66, 15.13], [10.77, 4.45, 12.6], [12.35, 3.5, 17.67], [10.77, 2.67, 11.97], [10.79, 2.65, 17.02], [10.77, 4.44, 14.5], [12.39, 3.51, 19.56], [10.74, 8.01, 20.14], [9.23, 5.33, 15.12], [9.22, 7.11, 12.6], [10.77, 6.2, 17.64], [9.23, 5.34, 11.97], [9.23, 5.32, 17.01], [9.23, 7.1, 14.49], [10.77, 6.22, 19.53], [9.21, 10.69, 20.15], [7.7, 7.99, 15.09], [7.71, 9.78, 12.57], [9.22, 8.88, 17.62], [7.69, 8.0, 11.96], [7.7, 7.97, 16.98], [7.72, 9.76, 14.45], [9.18, 8.92, 19.52], [13.83, 8.01, 20.15], [12.31, 5.32, 15.13], [12.3, 7.11, 12.6], [13.85, 6.21, 17.64], [12.31, 5.33, 11.97], [12.32, 5.3, 17.02], [12.31, 7.1, 14.5], [13.84, 6.24, 19.53], [12.3, 10.67, 20.15], [10.77, 7.99, 15.11], [10.78, 9.77, 12.58], [12.3, 8.88, 17.63], [10.76, 7.99, 11.97], [10.77, 7.99, 17.0], [10.78, 9.77, 14.48], [12.28, 8.89, 19.52], [15.4, 10.67, 20.15], [13.84, 8.0, 15.11], [13.86, 9.79, 12.59], [15.38, 8.88, 17.63], [13.83, 8.0, 11.94], [13.84, 7.99, 17.0], [13.86, 9.77, 14.49], [15.37, 8.89, 19.53]]}}, "run_times": ["r²SCAN relaxation of the crystal's own cell in VASP (8 atoms): 116 s on 16 vCPUs (AMD EPYC).", "r²SCAN relaxation in VASP (192 atoms): 622 s on 32 vCPUs (AMD EPYC).", "a leg of a r²SCAN trajectory in VASP, 11 runs (192 atoms): 867 to 3,692 s each on 32 vCPUs (AMD EPYC, Intel Xeon).", "r²SCAN relaxation after a trajectory, in VASP, 2 runs (192 atoms): 477 to 595 s each on 32 vCPUs (AMD EPYC).", "single points in VASP (r²SCAN, PBEsol, RPBE), 3 runs (192 atoms): 235 to 808 s each on 32 vCPUs (AMD EPYC, Intel Xeon).", "single point in VASP (r²SCAN), 7 runs (192 atoms): 287 to 634 s each on 32 vCPUs (AMD EPYC, Intel Xeon).", "single points in VASP (r²SCAN, HSE06), 3 runs (192 atoms): 937 to 1,263 s each on 32 vCPUs (AMD EPYC).", "r²SCAN single point in VASP, with Bader's charges by critic2 (192 atoms): 201 s on 32 vCPUs (AMD EPYC)."]}